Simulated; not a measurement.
{"formula": "Ba4AuSe3", "space_group": "Pmmm", "property": "Bader charges", "method": {"name": "r²SCAN+rVV10, with Bader's analysis of the density", "program": "our DFT code", "known_error": "In our tests on over 100 crystals, our DFT code's and VASP's mean charges of an element differed by 0.01 e in the median, and by about 0.3 e at most, in perchlorates, where our DFT code's match a calculation with all the electrons."}, "notes": ["Sites are numbered by element in the order of the structure's list, and are given only where an element's atoms differ by 0.05 e or more.", "A Bader charge is not an oxidation state: in a salt it's usually smaller, and in an alloy it also counts how the atoms share the space.", "Our own script averages the atoms' charges, and gives any maximum of the density on a bond between two like atoms of a non-metal or metalloid to those atoms.", "Electrons between the atoms, as in an electride, count as an atom's unless the density has a maximum there.", "The values leave out spin–orbit coupling."], "caution": "The crystal's structure or ground state is in some doubt; see the notes after the results.", "values": {"mean_charges_e": {"Ba": 1.39, "Au": -1.21, "Se": -1.45}, "charges_of_unlike_sites_e": {"Ba1": 1.37, "Ba2": 1.43, "Ba3": 1.38}, "mean_basin_volumes_Å3": {"Ba": 28.8, "Au": 44.4, "Se": 43.2}}, "structure": {"cell": {"a": 4.636, "b": 6.592, "c": 9.468}, "sites": [["Ba", "1a", 0, 0, 0], ["Ba", "1c", 0, 0, 0.5], ["Ba", "2t", 0.5, 0.5, 0.2556], ["Au", "1e", 0, 0.5, 0], ["Se", "1g", 0, 0.5, 0.5], ["Se", "2s", 0.5, 0, 0.2515]], "relaxed_in": "r²SCAN+rVV10", "starting_structure": "a calculated one from the Open Quantum Materials Database"}, "ground_state": {"method": "r²SCAN+rVV10", "program": "our DFT code", "energy_above_hull_meV_per_atom": 83, "magnetic_order": "ferromagnetic", "kind_of_order_is_decided_in_this_method": false}, "notes_on_the_results": {"notes": ["The remaining notes are on the crystal's structure and ground state.", "The magnetic order is undecided, since no order with opposed spins was tried. DFT often gives a metal weak moments that the real one lacks, so this one's may not be real."]}, "run_times": {"this_property": ["Our DFT code, r²SCAN+rVV10 single point with Bader charges (8 atoms, 320 k-points, spin-polarised): 46 s on 16 vCPUs (AMD EPYC)."]}}